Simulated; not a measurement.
{"series": "The ions of TaClₙBr, in the gas", "what_changes": "the number of Cl ligands, n", "about": "These values are gathered from the members' own records, and the series may have further members that aren't given here. A pair of members is compared in the methods that have both. The methods disagree on it if two put it in opposite orders, each by more than any stated margin, and it's otherwise too close to tell if one is within that margin. Signs are counted likewise. A percentage is null where the mean size is within the margin. Agreement between methods doesn't show that they're right.", "quantities": [{"quantity": "the vertical ionisation energy, in eV", "methods_and_checks": ["Single points in PySCF, in a triple-zeta basis with diffuse functions (quadruple zeta for CCSD(T)), on ωB97X-D3(BJ) structures, with a shared spin–orbit shift and, unless the value is vertical, zero-point energy. A member may never have been made. The check that follows covers only the members that are marked as within it. On 24 measured vertical ionisation energies of transition metals' compounds (d⁰ and d¹⁰ halides and oxides, metallocenes and two carbonyls), ωB97M-V is off by a mean of 0.22 eV (2.3%), which passes the limit of 5% that was set beforehand, as do its trends."], "members": [{"member": "TaBr", "note": "The methods disagree on the spin of TaBr: the quintet is lower in PBE0-D3(BJ) and r²SCAN-D4, by up to 0.28 eV. The relaxed TaBr is taken as the triplet in every method. The methods disagree on the spin of TaBr: the singlet is lower in r²SCAN-D4, by up to 0.02 eV. The relaxed TaBr is taken as the triplet in every method. Its own record has more doubts.", "ωB97M-V": 7.59, "PBE0-D3(BJ)": 7.23, "r²SCAN-D4": 7.11, "B2GP-PLYP-D3(BJ)": 7.36, "CCSD(T)": 7.51}, {"member": "TaClBr", "note": "The methods disagree on the spin of TaClBr: the doublet is lower in ωB97M-V, by up to 0.02 eV. The relaxed TaClBr is taken as the quartet in every method.", "ωB97M-V": 8.0, "PBE0-D3(BJ)": 8.02, "r²SCAN-D4": 7.96, "B2GP-PLYP-D3(BJ)": 7.89, "CCSD(T)": 7.99}, {"member": "TaCl2Br", "note": "The methods disagree on the spin of TaCl2Br: the singlet is lower in ωB97M-V, by up to 0.04 eV. The relaxed TaCl2Br is taken as the triplet in every method.", "ωB97M-V": 7.75, "PBE0-D3(BJ)": 7.68, "r²SCAN-D4": 7.56, "B2GP-PLYP-D3(BJ)": 7.53, "CCSD(T)": 7.6}, {"member": "TaCl3Br", "ωB97M-V": 7.65, "PBE0-D3(BJ)": 7.5, "r²SCAN-D4": 7.35, "B2GP-PLYP-D3(BJ)": 7.32, "CCSD(T)": 7.41}, {"member": "TaCl4Br", "ωB97M-V": 10.79, "PBE0-D3(BJ)": 10.53, "r²SCAN-D4": 10.3, "B2GP-PLYP-D3(BJ)": 10.72, "CCSD(T)": 10.8}], "agreement": {"margin": 0.05, "all methods": {"on_each_member's_sign": {"agree": 5, "disagree": 0}, "on_each_pair's_order": {"agree": 9, "disagree": 1}}, "PBE0-D3(BJ) against ωB97M-V": {"on_each_member's_sign": {"agree": 5, "disagree": 0}, "on_each_pair's_order": {"agree": 10, "disagree": 0}, "mean_difference": -0.164, "mean_absolute_difference_as_percent_of_the_mean_size": 2.1, "mean_absolute_difference_in_changes_between_members_as_percent_of_their_mean_size": 14.1}, "r²SCAN-D4 against ωB97M-V": {"on_each_member's_sign": {"agree": 5, "disagree": 0}, "on_each_pair's_order": {"agree": 10, "disagree": 0}, "mean_difference": -0.3, "mean_absolute_difference_as_percent_of_the_mean_size": 3.6, "mean_absolute_difference_in_changes_between_members_as_percent_of_their_mean_size": 17.6}, "B2GP-PLYP-D3(BJ) against ωB97M-V": {"on_each_member's_sign": {"agree": 5, "disagree": 0}, "on_each_pair's_order": {"agree": 9, "disagree": 0, "too_close_to_tell": 1}, "mean_difference": -0.192, "mean_absolute_difference_as_percent_of_the_mean_size": 2.3, "mean_absolute_difference_in_changes_between_members_as_percent_of_their_mean_size": 9.5}, "CCSD(T) against ωB97M-V": {"on_each_member's_sign": {"agree": 5, "disagree": 0}, "on_each_pair's_order": {"agree": 9, "disagree": 1}, "mean_difference": -0.094, "mean_absolute_difference_as_percent_of_the_mean_size": 1.2, "mean_absolute_difference_in_changes_between_members_as_percent_of_their_mean_size": 9.5}}}, {"quantity": "the adiabatic ionisation energy, in eV", "methods_and_checks": ["Single points in PySCF, in a triple-zeta basis with diffuse functions (quadruple zeta for CCSD(T)), on ωB97X-D3(BJ) structures, with a shared spin–orbit shift and, unless the value is vertical, zero-point energy. A member may never have been made. Each ion has the lowest form that any start reached. Other isomers weren't searched for, and may lie lower. The check that follows covers only the members that are marked as within it. On 23 measured adiabatic ionisation energies of transition metals' compounds (small oxides, carbonyls, Cp compounds and three monofluorides), ωB97M-V is off by a mean of 0.22 eV (2.9%), which passes the limit of 5% that was set beforehand, as do its trends."], "members": [{"member": "TaBr", "note": "The methods disagree on the spin of TaBr: the quintet is lower in PBE0-D3(BJ) and r²SCAN-D4, by up to 0.28 eV. The relaxed TaBr is taken as the triplet in every method. The methods disagree on the spin of TaBr: the singlet is lower in r²SCAN-D4, by up to 0.02 eV. The relaxed TaBr is taken as the triplet in every method. Its own record has more doubts.", "ωB97M-V": 7.52, "PBE0-D3(BJ)": 7.15, "r²SCAN-D4": 7.05, "B2GP-PLYP-D3(BJ)": 7.3, "CCSD(T)": 7.45}, {"member": "TaClBr", "note": "The methods disagree on the spin of TaClBr: the doublet is lower in ωB97M-V, by up to 0.02 eV. The relaxed TaClBr is taken as the quartet in every method.", "ωB97M-V": 7.65, "PBE0-D3(BJ)": 7.67, "r²SCAN-D4": 7.6, "B2GP-PLYP-D3(BJ)": 7.6, "CCSD(T)": 7.74}, {"member": "TaCl2Br", "note": "The methods disagree on the spin of TaCl2Br: the singlet is lower in ωB97M-V, by up to 0.04 eV. The relaxed TaCl2Br is taken as the triplet in every method.", "ωB97M-V": 7.46, "PBE0-D3(BJ)": 7.39, "r²SCAN-D4": 7.29, "B2GP-PLYP-D3(BJ)": 7.28, "CCSD(T)": 7.38}, {"member": "TaCl3Br", "ωB97M-V": 7.2, "PBE0-D3(BJ)": 7.06, "r²SCAN-D4": 6.95, "B2GP-PLYP-D3(BJ)": 6.94, "CCSD(T)": 7.06}, {"member": "TaCl4Br", "ωB97M-V": 9.78, "PBE0-D3(BJ)": 9.68, "r²SCAN-D4": 9.66, "B2GP-PLYP-D3(BJ)": 9.79, "CCSD(T)": 9.85}], "agreement": {"margin": 0.05, "all methods": {"on_each_member's_sign": {"agree": 5, "disagree": 0}, "on_each_pair's_order": {"agree": 9, "disagree": 1}}, "PBE0-D3(BJ) against ωB97M-V": {"on_each_member's_sign": {"agree": 5, "disagree": 0}, "on_each_pair's_order": {"agree": 9, "disagree": 1}, "mean_difference": -0.132, "mean_absolute_difference_as_percent_of_the_mean_size": 1.8, "mean_absolute_difference_in_changes_between_members_as_percent_of_their_mean_size": 15.9}, "r²SCAN-D4 against ωB97M-V": {"on_each_member's_sign": {"agree": 5, "disagree": 0}, "on_each_pair's_order": {"agree": 9, "disagree": 1}, "mean_difference": -0.212, "mean_absolute_difference_as_percent_of_the_mean_size": 2.7, "mean_absolute_difference_in_changes_between_members_as_percent_of_their_mean_size": 18.1}, "B2GP-PLYP-D3(BJ) against ωB97M-V": {"on_each_member's_sign": {"agree": 5, "disagree": 0}, "on_each_pair's_order": {"agree": 9, "disagree": 0, "too_close_to_tell": 1}, "mean_difference": -0.14, "mean_absolute_difference_as_percent_of_the_mean_size": 1.8, "mean_absolute_difference_in_changes_between_members_as_percent_of_their_mean_size": 13.3}, "CCSD(T) against ωB97M-V": {"on_each_member's_sign": {"agree": 5, "disagree": 0}, "on_each_pair's_order": {"agree": 10, "disagree": 0}, "mean_difference": -0.026, "mean_absolute_difference_as_percent_of_the_mean_size": 1.1, "mean_absolute_difference_in_changes_between_members_as_percent_of_their_mean_size": 11.4}}}, {"quantity": "the adiabatic electron affinity, in eV", "methods_and_checks": ["Single points in PySCF, in a triple-zeta basis with diffuse functions (quadruple zeta for CCSD(T)), on ωB97X-D3(BJ) structures, with a shared spin–orbit shift and, unless the value is vertical, zero-point energy. A member may never have been made. Each ion has the lowest form that any start reached. Other isomers weren't searched for, and may lie lower. The check that follows covers only the members that are marked as within it. On 36 measured adiabatic electron affinities of transition metals' compounds (mostly oxides and carbonyls, with only two halides), ωB97M-V is off by a mean of 0.20 eV (9.8%), which passes the limit of 12% that was set beforehand, as do its trends."], "members": [{"member": "TaBr", "note": "The methods disagree on the spin of TaBr: the quintet is lower in PBE0-D3(BJ) and r²SCAN-D4, by up to 0.28 eV. The relaxed TaBr is taken as the triplet in every method. The methods disagree on the spin of TaBr: the singlet is lower in r²SCAN-D4, by up to 0.02 eV. The relaxed TaBr is taken as the triplet in every method. Its own record has more doubts.", "ωB97M-V": 1.28, "PBE0-D3(BJ)": 1.37, "r²SCAN-D4": 1.39, "B2GP-PLYP-D3(BJ)": 1.31, "CCSD(T)": 1.31}, {"member": "TaClBr", "note": "The methods disagree on the spin of TaClBr: the doublet is lower in ωB97M-V, by up to 0.02 eV. The relaxed TaClBr is taken as the quartet in every method. The methods disagree on the spin of TaClBr⁻: the singlet is lower in r²SCAN-D4, by up to 0.09 eV. The relaxed TaClBr⁻ is taken as the triplet in every method.", "ωB97M-V": 1.73, "PBE0-D3(BJ)": 1.37, "r²SCAN-D4": 1.23, "B2GP-PLYP-D3(BJ)": 1.59, "CCSD(T)": 1.63}, {"member": "TaCl2Br", "note": "The methods disagree on the spin of TaCl2Br: the singlet is lower in ωB97M-V, by up to 0.04 eV. The relaxed TaCl2Br is taken as the triplet in every method.", "ωB97M-V": 1.53, "PBE0-D3(BJ)": 1.54, "r²SCAN-D4": 1.47, "B2GP-PLYP-D3(BJ)": 1.44, "CCSD(T)": 1.53}, {"member": "TaCl3Br", "note": "The singlet of TaCl3Br⁻ lies too close to its triplet to be sure of its spin.", "ωB97M-V": 2.01, "PBE0-D3(BJ)": 1.87, "r²SCAN-D4": 1.78, "B2GP-PLYP-D3(BJ)": 1.81, "CCSD(T)": 1.91}, {"member": "TaCl4Br", "ωB97M-V": 2.78, "PBE0-D3(BJ)": 2.53, "r²SCAN-D4": 2.38, "B2GP-PLYP-D3(BJ)": 2.48, "CCSD(T)": 2.63}], "agreement": {"margin": 0.05, "all methods": {"on_each_member's_sign": {"agree": 5, "disagree": 0}, "on_each_pair's_order": {"agree": 8, "disagree": 2}}, "PBE0-D3(BJ) against ωB97M-V": {"on_each_member's_sign": {"agree": 5, "disagree": 0}, "on_each_pair's_order": {"agree": 8, "disagree": 1, "too_close_to_tell": 1}, "mean_difference": -0.13, "mean_absolute_difference_as_percent_of_the_mean_size": 9.1, "mean_absolute_difference_in_changes_between_members_as_percent_of_their_mean_size": 33.3}, "r²SCAN-D4 against ωB97M-V": {"on_each_member's_sign": {"agree": 5, "disagree": 0}, "on_each_pair's_order": {"agree": 8, "disagree": 2}, "mean_difference": -0.216, "mean_absolute_difference_as_percent_of_the_mean_size": 13.9, "mean_absolute_difference_in_changes_between_members_as_percent_of_their_mean_size": 44.8}, "B2GP-PLYP-D3(BJ) against ωB97M-V": {"on_each_member's_sign": {"agree": 5, "disagree": 0}, "on_each_pair's_order": {"agree": 10, "disagree": 0}, "mean_difference": -0.14, "mean_absolute_difference_as_percent_of_the_mean_size": 8.1, "mean_absolute_difference_in_changes_between_members_as_percent_of_their_mean_size": 22.1}, "CCSD(T) against ωB97M-V": {"on_each_member's_sign": {"agree": 5, "disagree": 0}, "on_each_pair's_order": {"agree": 10, "disagree": 0}, "mean_difference": -0.064, "mean_absolute_difference_as_percent_of_the_mean_size": 4.1, "mean_absolute_difference_in_changes_between_members_as_percent_of_their_mean_size": 13.2}}}, {"quantity": "the peak of the total cross section for ionisation by electrons, in Å²", "methods_and_checks": ["The binary-encounter-Bethe (BEB) model, on PySCF's Hartree–Fock orbitals with its threshold moved to DFT's ionisation energy, or on G₀W₀'s levels from ωB97X-D3(BJ). Both have core potentials beyond Ne. On 1 measured peak cross section of a transition metal's compound, BEB on Hartree–Fock's levels is off by 0.30 Å² (2.0%), but that is too few to judge."], "members": [{"member": "TaBr", "note": "Hartree–Fock's electronic state is only partly like DFT's, so the sum on its levels is rougher than usual. The methods disagree on the spin of TaBr: the quintet is lower in PBE0-D3(BJ) and r²SCAN-D4, by up to 0.28 eV. The relaxed TaBr is taken as the triplet in every method. Its own record has more doubts.", "BEB on Hartree–Fock's levels": 9.56, "BEB on G₀W₀'s levels": 11.5}, {"member": "TaClBr", "note": "The methods disagree on the spin of TaClBr: the doublet is lower in ωB97M-V, by up to 0.02 eV. The relaxed TaClBr is taken as the quartet in every method.", "BEB on Hartree–Fock's levels": 12.4, "BEB on G₀W₀'s levels": 13.4}, {"member": "TaCl2Br", "note": "The methods disagree on the spin of TaCl2Br: the singlet is lower in ωB97M-V, by up to 0.04 eV. The relaxed TaCl2Br is taken as the triplet in every method.", "BEB on Hartree–Fock's levels": 14.2, "BEB on G₀W₀'s levels": 16.2}, {"member": "TaCl3Br", "BEB on Hartree–Fock's levels": 16.5, "BEB on G₀W₀'s levels": 19.0}, {"member": "TaCl4Br", "BEB on Hartree–Fock's levels": 18.9, "BEB on G₀W₀'s levels": 21.9}], "agreement": {"BEB on G₀W₀'s levels against BEB on Hartree–Fock's levels": {"on_each_member's_sign": {"agree": 5, "disagree": 0}, "on_each_pair's_order": {"agree": 10, "disagree": 0}, "mean_difference": 2.09, "mean_absolute_difference_as_percent_of_the_mean_size": 14.6, "mean_absolute_difference_in_changes_between_members_as_percent_of_their_mean_size": 20.0}}}, {"quantity": "the mean static electronic polarisability, in Å³", "methods_and_checks": ["ωB97M-V without its VV10 term, in PySCF, with all electrons in x2c-TZVPPall and diffuse functions. The polarisability is the electronic part alone, from the dipole in small static fields. The check that follows covers only the members that are marked as within it. On 16 measured polarisabilities (of hydrides, halides, three metallocenes and OsO4), ωB97M-V is off by a mean of 0.31 Å³ (3.6%), which passes the limit of 6% that was set beforehand, as do its trends."], "members": [{"member": "TaBr", "note": "The methods disagree on the spin of TaBr: the quintet is lower in PBE0-D3(BJ) and r²SCAN-D4, by up to 0.28 eV. The relaxed TaBr is taken as the triplet in every method. The methods disagree on the spin of TaBr: the singlet is lower in r²SCAN-D4, by up to 0.02 eV. The relaxed TaBr is taken as the triplet in every method. Its own record has more doubts.", "ωB97M-V": 14.4}, {"member": "TaClBr", "note": "The methods disagree on the spin of TaClBr: the doublet is lower in ωB97M-V, by up to 0.02 eV. The relaxed TaClBr is taken as the quartet in every method.", "ωB97M-V": 12.2}, {"member": "TaCl2Br", "note": "The methods disagree on the spin of TaCl2Br: the singlet is lower in ωB97M-V, by up to 0.04 eV. The relaxed TaCl2Br is taken as the triplet in every method.", "ωB97M-V": 14.3}, {"member": "TaCl3Br", "ωB97M-V": 15.9}, {"member": "TaCl4Br", "ωB97M-V": 18.3}]}]}